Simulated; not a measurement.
{"formula": "Tl2CuZnF6", "space_group": "I4/mmm", "property": "effective masses", "method": {"name": "r²SCAN without spin–orbit coupling or phonons, as the bare bands' conductivity masses, averaged over each edge's carriers at 300 K", "program": "The DFT code and BoltzTraP2 26.3.1"}, "notes": ["A carrier's mass is the harmonic mean over directions.", "The distance to the next band is the least at one k-point, among the states within 0.1 eV of the edge.", "The masses are averaged over magnetic domains.", "The moments are held in their order, which a real crystal may have lost at 300 K. Another order, even of nearly the same energy, can halve or double a heavy mass.", "Values are capped at 50 mₑ. A heavier mass is only rough, and the interpolation's noise can make it far too light.", "The remaining notes are on the crystal's structure and ground state.", "r²SCAN can choose the wrong magnetic order, or give one to a crystal that really has none."], "caution": "Some of these results are doubtful; see the notes after them.", "values": {"electron_mass_mₑ": 25, "electron_masses_by_direction_mₑ": {"in the ab plane": 17, "along c": "over 50"}, "electron_density_of_states_mass_mₑ": 19, "effective_density_of_conduction_states_at_300_K_per_cm3": 2.1e+21, "distance_to_the_next_conduction_band_of_its_spin_eV": 2.55, "hole_mass_mₑ": 2.9, "hole_masses_by_direction_mₑ": {"in the ab plane": 6.2, "along c": 1.4}, "hole_density_of_states_mass_mₑ": 3.2, "effective_density_of_valence_states_at_300_K_per_cm3": 1.5e+20, "distance_to_the_next_valence_band_of_its_spin_eV": 0.06}, "structure": {"cell": {"a": 5.694, "c": 8.841}, "sites": [["Tl", "4d", 0, 0.5, 0.25], ["Cu", "2a", 0, 0, 0], ["Zn", "2b", 0, 0, 0.5], ["F", "4e", 0, 0, 0.2797], ["F", "8h", 0.2383, 0.2383, 0]], "relaxed_in": "r²SCAN", "starting_structure": "a calculated one from the Alexandria database"}, "ground_state": {"method": "r²SCAN", "program": "dft", "energy_above_hull_meV_per_atom": 8, "magnetic_order": "antiferromagnetic"}, "notes_on_the_results": {"notes": ["Electrons: 16.8 mₑ in the ab plane and 640 along c, with a harmonic mean of 24.9. Their density-of-states mass, with all bands and valleys, is 19.4 mₑ. At the edge's own wavevector, the next band of its spin lies 3.91 eV higher. Among the states within 0.1 eV of the edge, that vertical distance falls to about 2.55 eV.", "HSE06 puts a band edge in another valley, so the masses may differ from these.", "The gap of these bands, 1.64 eV, is well under HSE06's, 3.63, but HSE06 can overstate the gaps of such compounds, so either may be the nearer.", "The magnetic cell is twice as large as the crystal's primitive cell. That folds the bands, so the next band can be the same one, brought from another wavevector.", "The remaining notes are on the crystal's structure and ground state.", "Without a U, the gap in r²SCAN of a compound with moments on an open d shell can be several times too narrow."], "on_the_method": {"known_error": "We have no test on magnets or on bands as narrow as its electrons', whose masses depend strongly on the functional, and whose real carriers often hop as small polarons."}}, "run_times": {"this_property": ["r²SCAN single point with band energies, 6 runs (20 atoms, 216 k-points, spin-polarised): from 10 s (bands at 1 k-point) to 97 s (bands at 320 k-points) on 16 vCPUs (Intel Xeon), summing to 5.0 min.", "BoltzTraP2, band interpolation and Boltzmann transport (20 atoms, 12 bands, 379 irreducible k-points): 4 s on 4 vCPUs (AMD EPYC).", "Together these used 79 vCPU-minutes."]}}